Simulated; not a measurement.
{"formula": "MgCr3(SO4)6", "space_group": "R3", "property": "band gap", "method": {"name": "HSE06, without phonons or spin–orbit coupling", "program": "dft", "known_error": "In our tests on 44 magnetic insulators of 3d metals, HSE06 missed the measured gap, mostly an edge of absorption, by 0.7 eV on average, and was usually too wide."}, "notes": ["The least direct gap is taken within one spin.", "HSE06 can hold up moments and open a false gap in a compound that is really a metal, as many with one d electron or a mixed valence are.", "Coordinates of k are in the reciprocal axes of the conventional cell.", "The remaining notes are on the crystal's structure and ground state.", "r²SCAN+U can choose the wrong magnetic order, or give one to a crystal that really has none."], "caution": "The crystal's structure or ground state is in some doubt; see the notes after the results.", "values": {"band_gap_eV": 1.07, "gap_type": "indirect", "valence_top_at": "zone-boundary point k = (0.5, 0, 0.5)", "conduction_bottom_at": "Γ", "least_direct_gap_eV": 1.1, "least_direct_gap_at": "zone-boundary point k = (0.5, 0, 0.5)", "sizes_of_the_largest_moments_within_atomic_spheres_μB": {"Cr": 2.46}}, "structure": {"cell": {"a": 8.18, "c": 22.025}, "sites": [["Mg", "3a", 0, 0, -0.0008], ["Cr", "3a", 0, 0, 0.2084], ["Cr", "3a", 0, 0, 0.4956], ["Cr", "3a", 0, 0, 0.7027], ["S", "9b", -0.0002, 0.709, 0.102], ["S", "9b", 0.0543, 0.3782, 0.2696], ["O", "9b", 0.0456, 0.8302, 0.4442], ["O", "9b", 0.0801, 0.851, 0.0548], ["O", "9b", 0.085, 0.8617, 0.7523], ["O", "9b", 0.141, 0.6881, 0.8268], ["O", "9b", 0.1452, 0.4626, 0.2112], ["O", "9b", 0.1604, 0.4705, 0.9319], ["O", "9b", 0.1809, 0.4258, 0.6167], ["O", "9b", 0.2025, 0.4466, 0.3182]], "relaxed_in": "r²SCAN+U (U = 1 eV on Cr)", "starting_structure": "a calculated one from the Materials Project"}, "ground_state": {"method": "r²SCAN+U", "program": "dft", "energy_above_hull_meV_per_atom": 16, "band_gap_eV": 0.08, "magnetic_order": "ferromagnetic"}, "notes_on_the_results": {"notes": ["Both edges belong to the majority spin.", "The remaining notes are on the crystal's structure and ground state.", "The Cr ions lie on a symmetry axis and, by a rough count from the net moment, may have their d level partly filled, and no run started from a Jahn–Teller distortion that alternates from ion to ion. So r²SCAN+U could have missed a gap that needs such a distortion, or an order of the orbitals or charges."]}, "run_times": {"this_property": ["HSE06 single point with band energies, 2 runs (34 atoms, 16 k-points, spin-polarised): 1.8 min (bands at 3 k-points) and 3.5 min (bands at 9 k-points) on 16 vCPUs (AMD EPYC)."]}}